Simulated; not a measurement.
{"formula": "Ru2P", "space_group": "Pnma", "property": "electric field gradients and quadrupole couplings", "method": {"name": "r²SCAN", "program": "dft", "known_error": "In our tests on 74 crystals, 83 quadrupole couplings of various elements lay typically 10% from the measured ones, and within 25% four times in five, though small ones can be far off."}, "notes": ["The gradients are for atoms at rest. Vzz is the tensor's principal value of largest size. A coupling is the size of eQVzz/h, for the isotope's tabulated quadrupole moment Q (Stone, IAEA, INDC(NDS)-0833, 2021). A site's number counts its element's sites in the structure's order."], "caution": "Some of these results are doubtful; see the notes after them.", "values": {"sites": {"Ru1": {"Vzz_1e21_V_per_m2": 5.53, "asymmetry": 0.96, "Vzz_axis": "at 75° to its shortest bond (to P)", "isotope": "101Ru", "quadrupole_coupling_size_MHz": 61.5, "highest_NQR_line_MHz": 16.4}, "Ru2": {"Vzz_1e21_V_per_m2": -1.7, "asymmetry": 0.95, "Vzz_axis": "towards a neighbouring P", "isotope": "101Ru", "quadrupole_coupling_size_MHz": 18.9, "highest_NQR_line_MHz": 5.04}, "P": {"Vzz_1e21_V_per_m2": 2.99, "asymmetry": 0.41}}}, "structure": {"cell": {"a": 5.842, "b": 3.86, "c": 6.992}, "sites": [["Ru", "4c", 0.0133, 0.25, 0.1503], ["Ru", "4c", 0.1387, 0.25, 0.5788], ["P", "4c", 0.2502, 0.25, 0.8891]], "relaxed_in": "r²SCAN", "starting_structure": "a measured one from the Crystallography Open Database"}, "ground_state": {"method": "r²SCAN", "program": "dft", "energy_above_hull_meV_per_atom": 21, "magnetic_order": "none"}, "notes_on_the_results": {"notes": ["By Löwdin's projections, Ru1's d orbitals hold 7.41 electrons, and dxy + dx²−y² − (dxz + dyz)/2 − dz² is +0.04, with z along the axis of Vzz; Ru2's d orbitals hold 7.42 electrons, and dxy + dx²−y² − (dxz + dyz)/2 − dz² is +0.03, with z along the axis of Vzz. These counts move charge from anions to cations, so they compare only between sites with like neighbours, and to about 0.03 electron. A positive imbalance makes Vzz more positive, but uneven p orbitals, which aren't counted, often outweigh it.", "At P, a coarser mesh of k-points may change the gradient by up to a quarter, or by 0.04 × 10²¹ V/m² where it is small.", "Where the asymmetry is near 1, Vzz's sign and axis say little.", "The remaining notes are on the crystal's structure and ground state.", "Learned potentials relaxed some other structures of this formula and put them higher, and DFT didn't calculate them, so one may still be lower."]}, "run_times": {"this_property": ["r²SCAN single point with electric field gradients (12 atoms, 1,152 k-points): 9 s on 16 vCPUs (AMD EPYC).", "r²SCAN single point with electric field gradients (12 atoms, 540 k-points): 21 s on 4 vCPUs (AMD EPYC).", "r²SCAN single point (12 atoms, 540 k-points): 29 s on 4 vCPUs (AMD EPYC).", "Together these used 5.7 vCPU-minutes."]}}